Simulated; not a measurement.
{"material": "A free film of tetragonal (P4₂/nmc) ZrO2 with (100) faces, 8 layers of cations thick, at +3% biaxial strain, bare", "series": ["A free film of tetragonal (P4₂/nmc) ZrO2 with (100) faces, 8 layers of cations thick, bare. What changes is the strain.", "A free film of a compound in the phase tetragonal (P4₂/nmc) with (100) faces, 8 layers of cations thick, at +3% biaxial strain, bare. What changes is the compound.", "A free film of ZrO2 with faces that come from the fluorite cube's {110}, 8 layers of cations thick, at +3% biaxial strain, bare. What changes is the phase and its face."], "method": "Plane-wave PAW DFT in VASP 6.6.1, with static nuclei and a 600 eV cutoff, on a neutral periodic film of Zr16O32 with 14 Å of vacuum and a dipole correction. It was cut from the crystal's r²SCAN+rVV10 structure (indexed on a cell of 3.595, 3.595 and 5.204 Å at 90.0°, 90.0° and 90.0°), with a face of 5.360 × 7.405 Å at 90.0°. Energies are on a 2×1 k-mesh that is shifted off Γ. Levels are on a 2×2 one with Γ, which can miss a band's edge, and so are HSE06's energies, as differences from r²SCAN+rVV10's. One-shot HSE06 is HSE06's energy and levels on r²SCAN+rVV10's orbitals, without self-consistency. There is no vibrational energy, substrate or electrode. The learned potential PET-MAD, with an electrostatic term of ours, relaxed 228 arrangements of a face on 1 cut between the layers of cations, with the inside held, and then 39 whole films. It also relaxed 12 starts made from the forms that like films take at another thickness or strain, in a smaller cell or in a like compound. With steps from PET-MAD, r²SCAN+rVV10 relaxed 6 structures, and this is the lowest. The others ended +0.00, +1.63, +1.84, +1.84 and +1.98 eV from it. One that only DFT keeps may have little or no barrier against leaving its phase. No larger cell was searched, and no other phase unless this film or a like one fell into it. Every atom was free, with no symmetry. The other functionals' values are single points on that structure and on its crystal's. By our own marks, a film keeps its phase if at most a twentieth of its middle layers' bonds break, as few are new, and as vectors they lie within 0.3 Å of the crystal's on average, and keep 40% of the differences between their lengths. A bond that moves by over 1.2 Å counts as broken.", "known_errors": ["r²SCAN+rVV10's bare surface energies, as means over Wulff shapes, against 17 measured on oxides, nearly all by calorimetry on powders: 28% off on average (our mark is 25%), and 7 are too large in size; the changes between them are 79% off (mark 50%), and 37 of 49 go the right way. This missed our marks. The measurements disagree too: monoclinic ZrO2 has 3.45 J/m² by its heat of solution (Radha et al., 2009), and 1.93 by that of adsorbing water (Drazin and Castro, 2015).", "r²SCAN+rVV10's shifts of the outer atoms, against 18 from diffraction on TiO2, Al2O3, MgO and ZnO: 64% off on average (our mark is 40%), and 12 are too large in size; 16 of 18 have the right sign. This missed our marks.", "The crystals' ionisation energies in HSE06, one-shot or self-consistent, against 9 from photoemission on oxides and GaN: 7% off on average (our mark is 10%), and 3 are too large in size; the changes between them are 71% off (mark 50%), and 24 of 27 go the right way. This missed our marks.", "A search with twice the effort, from another seed, found a lower form, by over 0.02 J/m², in 0 of 40 bare films that keep their phase. The largest gain was 0.00 J/m², or 0% of their mean surface energy.", "The records give the forms so found, but a film with no such start may have missed as much.", "In PBEsol, Quantum ESPRESSO's energies for each area differ from VASP's by 1.1% on average, in 82 of our bare films.", "On average over the 319 of our bare ZrO2 films that had both, one-shot HSE06 differs from self-consistent HSE06 by 0.2% in the energy for each area, +0.05 eV (+0.6%) in the ionisation energy and +0.12 eV (+2.4%) in the gap."], "doubts": ["Some of these results are doubtful; see the notes after them."], "thickness_at_the_crystal's_density_nm": 1.41, "r²SCAN+rVV10_phase": "Of the 96 bonds that its middle has as cut, it has broken 12, and it has made 0 new. As vectors they lie 0.46 Å from the crystal's, and have 103% of the differences between their lengths. The coordination there is 6.0. So it has left its phase, as it was cut. Of the compound's crystals that we calculated, each turned and strained to fit, the nearest to its middle is tetragonal (P4₂/nmc), with the atoms a root-mean-square 0.26 Å off, and the next is cubic P-43m (the rhombohedral R3m phase before any strain), at 0.33 Å. That is no close fit.", "energies": {"about": "The film's energy over that of its crystal under the same strain, for the area of its two faces, so it's their mean.", "excess_energy_J_per_m2": {"r²SCAN+rVV10": 1.559, "r²SCAN": 1.3, "PBEsol": 1.173, "LDA": 1.414, "one-shot HSE06": 1.152, "HSE06": 1.149, "spread_as_percent_of_the_main_value": 26}, "the_compound's_usual_phase": "monoclinic (P2₁/c)", "the_film's_energy_over_that_phase's_crystal_meV_per_cation": {"r²SCAN+rVV10": 593.4, "r²SCAN": 519.7, "PBEsol": 501.0, "LDA": 589.3, "one-shot HSE06": 503.9, "HSE06": 502.5}, "its_own_crystal's_part_of_that_meV_per_cation": {"r²SCAN+rVV10": 110.8, "r²SCAN": 117.0, "PBEsol": 137.8, "LDA": 151.5, "one-shot HSE06": 147.0, "HSE06": 146.7}}, "r²SCAN+rVV10_stress": {"about": "The film's stress beyond its crystal's, as the mean of its two faces. It's positive where a face would shrink, and x is along the cell's first axis.", "excess_stress_N_per_m": {"xx": -5.95, "yy": 8.61, "xy": -0.04}, "the_crystal's_own_GPa": {"xx": 7.76, "yy": 6.68, "xy": 0.03}}, "levels_eV": {"the_top's_vacuum_over_the_bottom's": {"r²SCAN+rVV10": 0.0, "r²SCAN": 0.0, "PBEsol": 0.0, "LDA": 0.0, "HSE06": 0.0}, "about_the_edges": "Against the vacuum beside each face. The film's own edges are its last filled and first empty levels, wherever in the film they lie.", "the_film's_own_edges": {"r²SCAN+rVV10": {"top": {"ionisation_energy": 6.19, "electron_affinity": 2.0}, "bottom": {"ionisation_energy": 6.19, "electron_affinity": 2.0}, "gap": 4.19}, "one-shot HSE06": {"top": {"ionisation_energy": 6.94, "electron_affinity": 1.55}, "bottom": {"ionisation_energy": 6.95, "electron_affinity": 1.55}, "gap": 5.4}, "HSE06": {"top": {"ionisation_energy": 6.88, "electron_affinity": 1.6}, "bottom": {"ionisation_energy": 6.88, "electron_affinity": 1.6}, "gap": 5.28}}}, "r²SCAN+rVV10_structure": {"about": "Coordinations are Hoppe's effective ones, with their weighted bond lengths. An anion's charge is Bader's, with its hydrogens'. A face's anions are those down to 1.2 Å under its outer layer of cations.", "space_group_within_0.05_A": "P2_1/m", "its_cut_leaves_two_like_faces": true, "the_crystal": {"coordination": 5.9, "bond_A": 2.14, "bader_charge_e": 2.68, "anions": ["8 O on 4 cations at 2.26 Å, -1.34 e"]}, "layers_of_cations_from_the_top": {"coordination": [5.3, 6.2, 5.9, 6.0, 6.0, 5.9, 6.2, 5.3], "bond_A": [2.121, 2.144, 2.118, 2.128, 2.128, 2.118, 2.144, 2.121], "bader_charge_e": [2.61, 2.64, 2.66, 2.66, 2.66, 2.66, 2.64, 2.61]}, "spacings_between_them_A": [1.064, 2.512, 1.21, 2.414, 1.21, 2.511, 1.064], "their_changes_from_the_crystal's_percent": [-39.5, 43.0, -31.1, 37.4, -31.1, 42.9, -39.4], "each_face's_anions_and_any_foreign_ones_inside": {"top": ["4 O on 3 cations at 2.18 Å, -1.32 e"], "bottom": ["4 O on 3 cations at 2.18 Å, -1.31 e"]}, "cell_A": [[5.36, 0.0, 0.0], [0.0, 7.405, 0.0], [0.0, 0.0, 26.8]], "fractional_positions": {"O": "0.4576 0.5005 0.7382; 0.4576 0.0005 0.7382; 0.0008 0.5003 0.7364; 0.0008 0.0004 0.7364; 0.5272 0.2505 0.6735; 0.5272 0.7505 0.6735; 0.0023 0.7504 0.6675; 0.0023 0.2504 0.6675; 0.7963 0.5004 0.6044; 0.7963 0.0004 0.6044; 0.2698 0.5003 0.5979; 0.2698 0.0003 0.5979; 0.3736 0.2503 0.5369; 0.3735 0.7503 0.5369; 0.8472 0.7502 0.5320; 0.8473 0.2503 0.5320; 0.6520 0.0003 0.4680; 0.6520 0.5003 0.4680; 0.1256 0.0002 0.4630; 0.1257 0.5002 0.4630; 0.2295 0.7502 0.4021; 0.2295 0.2502 0.4021; 0.7031 0.2502 0.3956; 0.7031 0.7502 0.3956; 0.4974 0.0002 0.3325; 0.4973 0.5002 0.3325; 0.9725 0.5002 0.3265; 0.9726 0.0002 0.3265; 0.4991 0.2497 0.2636; 0.4991 0.7502 0.2636; 0.0422 0.7500 0.2618; 0.0422 0.2503 0.2618", "Zr": "0.2498 0.2505 0.7236; 0.2498 0.7505 0.7236; 0.7357 0.5004 0.6839; 0.7357 0.0004 0.6839; 0.0856 0.7504 0.5902; 0.0856 0.2504 0.5902; 0.5606 0.0003 0.5450; 0.5606 0.5003 0.5450; 0.9388 0.7501 0.4550; 0.9388 0.2502 0.4550; 0.4137 0.0002 0.4098; 0.4137 0.5002 0.4098; 0.7641 0.2502 0.3161; 0.7641 0.7502 0.3161; 0.2497 0.5002 0.2764; 0.2502 0.0002 0.2764"}}, "notes_on_the_results": {"doubts": ["This film has left the phase that it was cut from, so its values are those of what it became, and its energy for each area isn't that phase's surface energy. "]}, "run_times": ["a crystal's r²SCAN+rVV10 relaxation in VASP, with steps from PET-MAD, 11 runs (12 to 24 atoms): 274 to 1,537 s each on 16 vCPUs (AMD EPYC, Intel Xeon).", "a search of the faces with the learned potential PET-MAD, 2 runs (48 atoms): 242 to 357 s each on 16 vCPUs (AMD EPYC).", "a film's r²SCAN+rVV10 relaxation in VASP, with steps from PET-MAD, 8 runs (48 atoms): 466 to 2,188 s each on 16 vCPUs (AMD EPYC, Intel Xeon).", "relaxations with the learned potential PET-MAD, 2 runs (48 atoms): 72 to 171 s each on 8 vCPUs (AMD EPYC, Intel Xeon).", "a film's single points in VASP, in r²SCAN+rVV10, r²SCAN, PBEsol and the LDA, with Bader's charges by critic2 (48 atoms): 600 s on 16 vCPUs (AMD EPYC).", "a film's one-shot HSE06 single point in VASP, after one in r²SCAN+rVV10 (48 atoms): 687 s on 16 vCPUs (AMD EPYC).", "a film's HSE06 single point in VASP, after one in r²SCAN+rVV10 (48 atoms): 5,308 s on 32 vCPUs (Intel Xeon).", "a crystal's single points in VASP, in r²SCAN+rVV10, r²SCAN, PBEsol and the LDA, with Bader's charges by critic2, 2 runs (12 atoms): 172 to 193 s each on 8 vCPUs (AMD EPYC, Intel Xeon).", "a crystal's one-shot HSE06 single point in VASP, after one in r²SCAN+rVV10, 4 runs (12 atoms): 170 to 250 s each on 8 vCPUs (AMD EPYC, Intel Xeon).", "a crystal's HSE06 single point in VASP, after one in r²SCAN+rVV10, 4 runs (12 atoms): 925 to 1,245 s each on 32 vCPUs (AMD EPYC).", "a crystal's single points in VASP, in r²SCAN+rVV10, r²SCAN, PBEsol and the LDA, with Bader's charges by critic2, 2 runs (12 atoms): 155 to 179 s each on 16 vCPUs (AMD EPYC).", "a crystal's r²SCAN+rVV10 relaxation in VASP, with steps from PET-MAD, 2 runs (12 atoms): 330 to 446 s each on 8 vCPUs (Intel Xeon)."]}